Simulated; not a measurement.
{"formula": "Ca3C3I2", "space_group": "Cmcm", "property": "electric field gradients and quadrupole couplings", "method": {"name": "r²SCAN", "program": "dft", "known_error": "In our tests on 74 crystals, 83 quadrupole couplings of various elements lay typically 10% from the measured ones, and within 25% four times in five, though small ones can be far off."}, "notes": ["The gradients are for atoms at rest. Vzz is the tensor's principal value of largest size. A coupling is the size of eQVzz/h, for the isotope's tabulated quadrupole moment Q (Stone, IAEA, INDC(NDS)-0833, 2021). A site's number counts its element's sites in the structure's order.", "Spin–orbit coupling is left out, which can move the gradients at and beside I. In our tests it moved some heavy elements' by next to nothing, and Bi's in Bi₂Se₃ by over half.", "The remaining notes are on the crystal's structure and ground state.", "The gap in r²SCAN is typically 20 to 30% too narrow, by our tests."], "values": {"sites": {"Ca1": {"Vzz_1e21_V_per_m2": -1.67, "asymmetry": 0.13, "isotope": "43Ca", "quadrupole_coupling_size_MHz": 1.65, "highest_NQR_line_MHz": 0.352}, "Ca2": {"Vzz_1e21_V_per_m2": -1.66, "asymmetry": 0.7, "isotope": "43Ca", "quadrupole_coupling_size_MHz": 1.64, "highest_NQR_line_MHz": 0.333}, "C1": {"Vzz_1e21_V_per_m2": -4.42, "asymmetry": 0.11}, "C2": {"Vzz_1e21_V_per_m2": -1.52, "asymmetry": 0.19}, "I1": {"Vzz_1e21_V_per_m2": 25.0, "asymmetry": 0.51, "Vzz_axis": "at 45° to its shortest bond (to Ca)", "isotope": "127I", "quadrupole_coupling_size_MHz": 416, "highest_NQR_line_MHz": 119}, "I2": {"Vzz_1e21_V_per_m2": 18.2, "asymmetry": 0.07, "Vzz_axis": "along b", "isotope": "127I", "quadrupole_coupling_size_MHz": 302, "highest_NQR_line_MHz": 90.6}}}, "structure": {"cell": {"a": 4.046, "b": 14.589, "c": 12.132}, "sites": [["Ca", "4c", 0, 0.1333, 0.25], ["Ca", "8f", 0, 0.3314, 0.0568], ["C", "4c", 0, 0.7412, 0.25], ["C", "8f", 0, 0.2663, 0.6402], ["I", "4a", 0, 0, 0], ["I", "4c", 0, 0.4659, 0.25]], "relaxed_in": "r²SCAN", "starting_structure": "a guess, made by putting other elements into another crystal's structure, and relaxing or resizing it with learned potentials"}, "ground_state": {"method": "r²SCAN", "program": "dft", "energy_above_hull_meV_per_atom": 90, "magnetic_order": "none"}, "notes_on_the_results": {"notes": ["By Löwdin's projections, I1's p orbital along the axis of Vzz holds 1.73 electrons, and the two across it 1.83 each on average; I2's p orbital along the axis of Vzz holds 1.75 electrons, and the two across it 1.82 each on average. These counts move charge from anions to cations, so they compare only between sites with like neighbours, and to about 0.03 electron. In our tests an imbalance of under 0.2 electron followed the gradient poorly."]}, "run_times": {"this_property": ["r²SCAN single point with electric field gradients (16 atoms, 108 k-points): 26 s on 4 vCPUs (Intel Xeon).", "r²SCAN single point (16 atoms, 108 k-points): 34 s on 4 vCPUs (Intel Xeon).", "Together these used 4.0 vCPU-minutes."]}}